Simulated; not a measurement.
{"formula": "La2ScNi9", "space_group": "R-3m", "property": "magnetocrystalline anisotropy and orbital moments", "method": {"name": "r²SCAN with spin–orbit coupling, in the projected form, by second variation, summed by tetrahedra, without the spins' canting", "program": "dft", "known_error": "On 20 ferromagnetic metals in our tests, given their measured structures and orders, it had the measured easy direction for 16 and the anisotropy constant within a factor of two for 10, but another order can reverse its sign. r²SCAN has no unique form for spins that can tilt. On 60 random magnets with small cells, in the DFT code but with smearing, older PAW data and coarser k-meshes, the spin–orbit part in its multicollinear form, which we trust less, differed from the projected form's by a median of 21%, and had the other sign for 6."}, "notes": ["The anisotropy is for 0 K, and includes the dipolar energy. We haven't tested the orbital moments against measurements."], "caution": "Some of these results are doubtful; see the notes after them.", "values": {"anisotropy_constant_MJ_per_m3": -0.011, "anisotropy_energy_meV_per_magnetic_atom": -0.0014, "easy_plane_at_right_angles_to": "c", "direction_is_clear_of_the_k_point_error": false, "orbital_moments_μB": {"spins along c": {"La": -0.003, "Sc": -0.005, "Ni2": 0.015, "Ni3": 0.017}, "spins along a": {"La": -0.002, "Sc": -0.003, "Ni2": 0.028, "Ni3": 0.018}}}, "structure": {"cell": {"a": 4.89, "c": 24.987}, "sites": [["La", "6c", 0, 0, 0.1359], ["Sc", "3a", 0, 0, 0], ["Ni", "3b", 0, 0, 0.5], ["Ni", "6c", 0, 0, 0.3329], ["Ni", "18h", 0.1663, 0.8337, 0.4104]], "relaxed_in": "r²SCAN", "starting_structure": "a calculated one from the Alexandria database"}, "ground_state": {"method": "r²SCAN", "program": "dft", "energy_above_hull_meV_per_atom": 53, "magnetic_order": "antiferromagnetic", "kind_of_order_is_decided_in_this_method": false}, "notes_on_the_results": {"notes": ["In the calculated order, spins are parallel out to 4.56 Å, and opposed in all of the Ni3–Ni3 pairs at 4.70 Å and in none of the Ni2–Ni2 pairs at 4.89 Å. An element's sites are numbered as they come in the structure. The real crystal's pattern can be another.", "Spin–orbit coupling is added to the collinear state by second variation. In r²SCAN the spin moments within atomic spheres are La ±0.03, Sc ±0.10, Ni2 ±0.40, Ni3 ±0.26 μB.", "The spins come out lying in the plane at right angles to c. Along c they cost 0.0014 meV per magnetic atom more, so K = −0.0108 MJ/m³, to within about 0.0099 from the k-points and how they are summed. K is too near its error, so which direction is easier isn't settled.", "In meV per magnetic atom, the energy along a less that along c is made of +0.0018 from spin–orbit coupling in second variation with smearing, −0.0027 from removing the smearing and −0.0006 from the dipolar fields between the atoms (without a sample's shape). Half the change in each element's spin–orbit energy is La +0.0046, Sc +0.0000, Ni −0.0031. That splits what two elements cause together equally between them, and would add up to the first part if second order were exact. The shares leave out what removing the smearing adds, so they are at best a rough guide to which element causes the anisotropy.", "Orbital moments are means over a site's atoms, projected on orthogonalised (Löwdin) atomic orbitals, in second variation, and positive where parallel to the atom's spin.", "The elements' parts nearly cancel, so second variation may be far off a self-consistent result.", "The dipolar part is summed over the spin density of the run without spin–orbit coupling. It leaves out each atom's field on itself, taking an atom to be all the points that lie nearest to it.", "In its projected form, r²SCAN sees the spin density only along the direction that is being tested, so a tilt of the spins away from that direction has no exchange field. Symmetry lets the spins cant when they lie along some of these directions. The projected form leaves out the energy of that canting, which can exceed the whole anisotropy, and reverse its sign.", "The finest k-mesh has 1,024 points. The directions' energies are summed on it by tetrahedra, which have no smearing but converge more slowly with the k-mesh. The density, the spin and orbital moments and the elements' shares have a Gaussian smearing of 0.1 eV. The PAW data and the cutoff, of 528 eV, are the defaults of the DFT code.", "The remaining notes are on the crystal's structure and ground state.", "The magnetic order is undecided, since the lowest states are too close to rank with confidence. DFT often gives a metal weak moments that the real one lacks, so this one's may not be real."]}, "run_times": {"this_property": ["r²SCAN single point (24 atoms, 128 k-points, spin-polarised): 2.6 min on 8 vCPUs (Intel Xeon).", "NumPy and SciPy, dipolar sum over the spin density: 24 s on 8 vCPUs (Intel Xeon).", "r²SCAN single point with force-theorem magnetic anisotropy, continued from the converged state, 2 runs (24 atoms, 128 k-points, spin-polarised): 3.1 min and 11 min (1,024-point k-mesh for the non-self-consistent bands) on 8 vCPUs (Intel Xeon).", "Together these used 2.3 vCPU-hours."]}}